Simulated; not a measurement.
{"formula": "Cr2FeIrN", "space_group": "Pmm2", "property": "magnetic ground state among collinear orders", "method": {"name": "r²SCAN", "program": "dft", "known_error": "On metals of V to Ni other than oxides and halides in our tests, it told rightly whether a magnet has a net moment or is an antiferromagnet in 82 of 96, made strong magnets' net moments 14% too large on average, and gave moments to 13 of 22 that have no magnetic order. Its competing phases and elements may have used any of our builds. Put on one zero, their energies agreed within 0.13 meV per atom in nine of ten, but about one magnetic run in fifty ended in another state."}, "notes": ["The moments are spins alone, and a site's is that within a sphere whose radius is about 0.4 of its atom's shortest bond.", "A label such as Cr1 counts that element's sites, in the structure's order.", "The values with spin–orbit coupling rest on a further run, with no atom moved and the spins started along c. All the others leave it out.", "Plain r²SCAN's moments in the antiferromagnetic metals that we tested were about right where the measured ones are large, but 1 to 2 μB too high where those are about 2 μB or less. Plain r²SCAN also gives moments, small or large, to many metals that have no magnetic order.", "r²SCAN puts the magnetic metals Cr, Fe and Co too low in energy beside many of their compounds, so this crystal's energy above the hull may be too high."], "caution": "Some of these results are doubtful; see the notes after them.", "structure": {"cell": {"a": 3.864, "b": 3.884, "c": 3.908}, "sites": [["Cr", "1a", 0, 0, 0], ["Cr", "1c", 0.5, 0, 0.4634], ["Fe", "1b", 0, 0.5, 0.5303], ["Ir", "1d", 0.5, 0.5, 0.9869], ["N", "1a", 0, 0, 0.5047]], "relaxed_in": "r²SCAN", "starting_structure": "a calculated one from the Alexandria database"}, "values": {"magnetic_order": "antiferromagnetic", "kind_of_order_is_decided_in_this_method": false, "net_moment_μB_per_formula_unit": 0.0, "site_moments_μB": {"Cr1": [2.15, -2.15], "Cr2": [2.01, -2.01], "Fe": [2.78, -2.78], "Ir": [0.09, -0.09], "N": [0.04, -0.04]}, "with_spin_orbit": {"sizes_of_spin_moments_μB": {"Cr": {"from": 2.0, "to": 2.14}, "Fe": 2.77}}, "without_it_on_the_same_k_points": {"sizes_of_spin_moments_μB": {"Cr": {"from": 2.0, "to": 2.15}, "Fe": 2.78}}, "list_of_orders": [{"order": "spins opposed in all of the Cr–Cr pairs at 2.73 Å, half of the Cr–Fe pairs at 2.76 Å, none of the bridged Cr–Cr pairs at 3.85 Å and none of the Fe–Fe pairs at 3.94 Å", "energy_meV_per_magnetic_atom": -231}, {"order": "the ground state's order (spins opposed in half of the Cr–Cr pairs at 2.73 Å, 3/4 of the Cr–Fe pairs at 2.76 Å, half of the bridged Cr–Cr pairs at 3.85 Å and none of the Fe–Fe pairs at 3.94 Å)", "energy_meV_per_magnetic_atom": -219}, {"order": "spins opposed in half of the Cr–Cr pairs at 2.73 Å, half of the Cr–Fe pairs at 2.76 Å, all of the bridged Cr–Cr pairs at 3.85 Å and none of the Fe–Fe pairs at 3.94 Å", "energy_meV_per_magnetic_atom": -178}, {"order": "spins opposed in half of the Cr–Cr pairs at 2.73 Å, half of the Cr–Fe pairs at 2.76 Å, all of the bridged Cr–Cr pairs at 3.85 Å and all of the Fe–Fe pairs at 3.94 Å", "energy_meV_per_magnetic_atom": -159}, {"order": "Cr opposed to Fe (spins opposed in none of the Cr–Cr pairs at 2.73 Å, all of the Cr–Fe pairs at 2.76 Å, none of the bridged Cr–Cr pairs at 3.85 Å and none of the Fe–Fe pairs at 3.94 Å) (1.6 μB on Cr)", "energy_meV_per_magnetic_atom": -151}, {"order": "parallel spins", "energy_meV_per_magnetic_atom": 0}]}, "ground_state": {"method": "r²SCAN", "program": "dft", "energy_above_hull_meV_per_atom": 182}, "notes_on_the_results": {"notes": ["By their coarse meshes of k-points, the list's energies can be several meV off.", "The crystal's relaxation began in space group P4/mmm with 5 atoms in the primitive cell, and didn't keep that symmetry.", "The magnetic order is undecided, since the runs disagree on how the lowest states rank. One of them has a net moment of 3.2 μB per formula unit, and the values are for another. Spins are opposed in all of the Cr1–Cr2 pairs at 2.65 Å and in all of the Cr1–Fe pairs at 2.67 Å. The pairs that N bridges at over 140° are Cr–N–Cr at 3.86 Å (170°), all parallel; Fe–N–Fe at 3.88 Å (174°), all parallel; and Cr–N–Cr at 3.91 Å (180°), all opposed.", "This is the lowest state found from 16 collinear starts. The list's distances and energies, per Cr or Fe atom, are from rougher runs with fewer k-points, on the structure relaxed from parallel spins. With the two compared states relaxed and with the full k-points, this state lies 255 meV per Cr or Fe atom below parallel spins. The order that is lowest in the list was relaxed too, and ended clearly higher. The list leaves out further states, from −159 up.", "By our own fit to the orders' energies, the couplings compete. So a non-collinear order, which this search leaves out, may be lower."]}}